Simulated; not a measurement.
{"formula": "CrTe2", "space_group": "P-3m1", "property": "sound speeds, the Debye temperature, and rough estimates of the thermal conductivity", "method": {"name": "Christoffel's equation for sound, starting from the crystal as relaxed in rev-vdW-DF2", "program": "VASP 6.6.1", "run_in": "rev-vdW-DF2", "by_quantity": ["Debye temperature, longitudinal speed of sound, transverse speed of sound: rev-vdW-DF2, from the elastic constants"], "in_general": "The elastic constants, from strained cells in the ground state's own method, give the speeds and the Debye temperature. Cahill's model gives the conductivity of a glass, and Slack's formula a rough one for the crystal, with no scattering calculated and the anharmonicity guessed from Poisson's ratio. In our test on 51 measured crystals, with r²SCAN's elastic constants, Slack's was typically off by a factor of 2.6, either way. The ground state's own program gives the stresses. Our own scripts fit the elastic constants to them, and apply the published formulas.", "caveats": ["The ground state's runs didn't search the filling of the open d or f shell, so a state of lower energy, perhaps with a gap, may have been missed."]}, "values": {"longitudinal_sound_speed_of_a_polycrystal_in_km/s": 3.16, "shear_sound_speed_of_a_polycrystal_in_km/s": 1.71, "Debye_mean_of_the_sound_speeds_in_km/s": 1.87, "highest_sound_speed_in_any_direction_in_km/s": 3.57, "lowest_sound_speed_in_any_direction_in_km/s": 1.37, "acoustic_impedance_of_a_polycrystal_in_MRayl": 21.2, "Debye_temperature_from_the_elastic_constants_in_K": 190, "least_lattice_thermal_conductivity_at_300_K_by_Cahill's_model_in_W/(m_K)": 0.41, "lattice_thermal_conductivity_at_300_K_by_Slack's_formula_in_W/(m_K)": null}, "structure": {"cell": {"a": 3.803, "c": 6.069}, "sites": [["Cr", "1a", 0, 0, 0], ["Te", "2d", "1/3", "2/3", 0.2554]], "relaxed_in": "rev-vdW-DF2", "starting_structure": "a calculated one from the Materials Project"}, "notes_on_the_results": {"notes": ["Sound, from the elastic constants by VASP's rev-vdW-DF2: in a polycrystal 3.16 km/s lengthwise and 1.71 in shear, from a bulk modulus of 40.7 GPa, a shear modulus of 19.7 GPa and a density of 6.71 g/cm³. Its acoustic impedance is 21.2 MRayl.", "The three waves' speeds in km/s are 3.48, 2.18 and 1.37 along a; 2.83, 1.57 and 1.57 along c. Over all directions they range from 1.37 to 3.57.", "Debye temperature: 190 K, from a mean speed of 1.87 km/s, which is over the single crystal's directions and weights the slowest waves most.", "Cahill's model gives 0.41 W/(m K) at 300 K for the conductivity that its lattice would have as a glass, which is roughly the least that it could have.", "In rev-vdW-DF2 it is a metal, whose electrons carry and scatter heat, so Slack's estimate is left out."]}, "run_times": {"this_calculation": ["The learned potential PET-OMat, finite-difference Hessian to precondition DFT's relaxation, 5 runs (3 atoms): 11 to 12 s each on 4 vCPUs (AMD EPYC), summing to 59 s.", "VASP, rev-vdW-DF2 relaxation in a fixed cell for the elastic constants, 5 runs (3 atoms, 4,332 k-points, spin-polarised): from 4.9 min (2 steps) to 31 min (3 steps) on 16 vCPUs (AMD EPYC), summing to 96 min.", "Together these used 26 vCPU-hours."]}}